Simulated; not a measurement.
{"formula": "YAu3", "space_group": "Pmmn", "property": "relaxed structure and ground state", "method": {"name": "PBEsol", "program": "VASP 6.6.1", "in_general": "The crystal is relaxed with density functional theory in VASP, a plane-wave PAW code, using PBEsol, a GGA functional, with spin. DFT starts from a learned potential's guess (PET-MAD or PET-OMat) where that lies near the starting structure, and from the starting structure too where the guess goes far. A few collinear magnetic orders are tried wherever a moment survives, and the relaxation keeps the starting symmetry unless such an order lowers it. All this is at 0 K, for perfectly ordered crystals, without zero-point energy, spin–orbit coupling, a Hubbard U or long-range dispersion forces. VASP gives the energies, forces and stresses, and our own optimiser moves the atoms and the cell, with the stress corrected for the finite cutoff."}, "values": {"volume_Å3_per_atom": 19.14, "density_g_per_cm3": 14.74, "formation_energy_eV_per_atom": -0.733, "band_gap_eV": 0.0, "magnetic_order": "none"}, "structure": {"origin_choice": 2, "cell": {"a": 4.966, "b": 6.064, "c": 5.086}, "sites": [["Y", "2a", 0.25, 0.25, 0.1562], ["Au", "2b", 0.25, 0.75, 0.1695], ["Au", "4e", 0.25, 0.5067, 0.6613]], "relaxed_in": "PBEsol", "starting_structure": "a calculated one from the Materials Project", "before_relaxation": {"space_group": "Pmmn", "origin_choice": 2, "cell": {"a": 5, "b": 6.228, "c": 5.103}, "sites": [["Y", "2a", 0.25, 0.25, 0.1555], ["Au", "2b", 0.25, 0.75, 0.1691], ["Au", "4e", 0.25, 0.5077, 0.6614]]}}, "notes_on_the_results": {"notes": ["Relaxed YAu₃: space group Pmmn, 8 atoms in the primitive cell, 19.14 Å³ per atom, 14.74 g/cm³", "Neighbours: Y has 12 Au at 2.96 to 3.03 Å [anticuboctahedron]. Au1 has 8 Au (2 at 2.90, 2 at 2.98 and 4 at 3.05 Å) and 4 Y (2 at 2.98 and 2 at 3.03 Å) [anticuboctahedron]. Au2 has 8 Au at 2.90 to 3.11 Å and 4 Y (1 at 2.96, 1 at 3.00 and 2 at 3.03 Å) [anticuboctahedron].", "Formation energy: −0.733 eV per atom, from hcp Y (space group P6_3/mmc) and fcc Au (space group Fm-3m).", "Magnetism: no moments. No lower state came from starting with parallel spins.", "Band gap (PBEsol): none, so it is a metal. The density of states at the Fermi level, averaged over about 0.1 eV, is 0.33 per eV per atom."]}, "run_times": {"this_calculation": ["VASP, PBEsol single point, 4 runs (8 atoms): from 46 s (36 k-points, spin-polarised, light settings) to 1.8 min (150 k-points, light settings) on 16 vCPUs (Intel Xeon), summing to 5.2 min.", "The learned potential PET-OMat, finite-difference Hessian to precondition DFT's relaxation, 2 runs (8 atoms): 9 s each on 4 vCPUs (AMD EPYC).", "VASP, PBEsol relaxation, 2 runs (8 atoms): 6.5 min (120 k-points, 10 steps) and 7.7 min (300 k-points, 5 steps) on 16 vCPUs.", "VASP, PBEsol single point with band energies (8 atoms, 300 k-points, bands at 170 k-points): 8.0 min on 16 vCPUs (Intel Xeon).", "Together these used 7.3 vCPU-hours."]}}